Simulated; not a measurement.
{"material": "amorphous Hf₅₇Ta₂₂Al₂₁ oxide", "family": "amorphous high-κ oxides", "design": {"base": "Hf", "second": "Al", "second_percent": 21, "third": "Ta", "third_percent": 22, "fourth": null, "fourth_percent": 0, "nitrogen": 0}, "nominal_atomic_percent": {"Al": 6.99, "Hf": 18.97, "O": 66.72, "Ta": 7.32}, "method": "One cell of this glass, which learned potentials quenched from the melt and DFT then relaxed. One cell's values scatter about the glass's. Springs kept the hot anions from pairing. So fast a quench leaves more disorder than a real glass has, and the composition may really crystallise or unmix. VASP then calculated the cells in r²SCAN+rVV10 at one k-point, without spin. A cell counts as relaxed if no force is over 0.15 eV/Å. A learned potential proposes how the ions follow a strain or a field, and directions in which it slides are pinned. That can leave one cell's modulus a fifth too high. The moduli are Voigt's averages, an upper bound. Neighbours are counted within 1.32 times the cation's usual distance to its three nearest anions, and their means are over the cations. The mean bond length averages each kind of bond's median. The formation energy is from the elements' crystals and molecules, whose runs had their own cutoff and k-meshes, with no correction. The electrons' responses are plain r²SCAN's. The spectrum is of independent electrons on a finer mesh, with the empty bands raised by HSE06's shift. Tauc's line is fitted where α is 30,000 to 200,000 per cm, and no gap is given where it ends well below the cells' lowest transitions. The index is at 633 nm, from ε∞ in a finite field, with that spectrum's dispersion.", "check_against_measurements": {"summary": "Against measurements on dense films and bulk glasses of oxides and oxynitrides, this method's mean error, and its root-mean-square error in a change, were: density 1% low and 5% (45 cases); Young's modulus 18% low and 21% (29 cases); index 1% high and 3% (34 cases); dielectric constant κ 3% low and 37% (76 cases); Tauc gap 13% low and 23% (31 cases, and 1 with no value). Over amorphous materials of all sorts, they were 1% high and 2% for 50 bond lengths, and 1% high and 13% for 53 coordination numbers. No formation energy or thermal conductivity was compared.", "properties": {"density": {"bar": "met", "least_change_taken_as_resolved": "12%"}, "Young's modulus": {"bar": "missed, with an error in a change of 21% (23% among films), against a bar of 11% and 64% for predicting no change", "least_change_taken_as_resolved": "26%"}, "refractive index": {"bar": "missed, with an error in a change of 4.1% among films, against a bar of 3.5% and 19% for predicting no change", "least_change_taken_as_resolved": "7%"}, "dielectric constant κ": {"bar": "missed, with an error in a change of 37% (45% among films), against a bar of 15% and 90% for predicting no change", "least_change_taken_as_resolved": "57%"}, "Tauc gap": {"bar": "missed, with an error in a change of 23%, against a bar of 9% and 39% for predicting no change", "least_change_taken_as_resolved": "26%"}, "mean bond length": {"bar": "missed, with an error in a change of 2.7% among films, against a bar of 2% and 22% for predicting no change", "least_change_taken_as_resolved": "4%"}, "mean coordination number": {"bar": "missed, with an error in a change of 13% (15% among films), against a bar of 10% and 69% for predicting no change", "least_change_taken_as_resolved": "17%"}}}, "atoms_in_the_cell": {"Al": 7, "Hf": 19, "O": 66, "Ta": 7}, "density_g_per_cm3": 8.377, "youngs_modulus_gpa": 134.803, "mean_coordination": 6.061, "mean_bond_length_angstrom": 2.039, "formation_energy_ev_per_atom": -3.486, "static_dielectric_constant": 20.423, "refractive_index": 2.063, "tauc_gap_ev": 5.031, "bulk_modulus_gpa": 133.484, "shear_modulus_gpa": 50.614, "electronic_dielectric_constant": 4.129, "hse06_gap_between_levels_at_gamma_ev": 5.116, "failures": [], "structure_from_the_learned_potential": {"cubic_cell_side_angstrom": 10.609, "positions_angstrom": {"Al": [[5.218, 6.319, 8.908], [8.781, 2.561, 6.367], [5.523, 0.996, 5.759], [4.299, 8.119, 4.512], [0.849, 5.362, 2.475], [1.606, 10.105, 5.182], [4.757, 0.337, 8.353]], "Hf": [[6.803, 4.123, 0.44], [0.402, 8.381, 3.081], [3.791, 8.63, 0.024], [0.179, 8.795, 10.003], [0.291, 2.268, 4.274], [0.586, 5.138, 5.419], [8.786, 1.62, 1.289], [6.967, 7.37, 6.324], [6.319, 4.133, 6.584], [7.102, 9.186, 10.229], [7.596, 1.699, 8.901], [3.551, 2.931, 3.502], [8.479, 10.294, 4.194], [3.301, 8.596, 7.179], [10.031, 8.102, 6.82], [8.85, 5.659, 8.57], [1.509, 0.541, 1.522], [1.685, 6.127, 8.585], [2.845, 3.022, 6.78]], "O": [[6.959, 8.105, 1.454], [0.036, 4.195, 3.567], [5.959, 2.47, 10.044], [8.048, 3.803, 7.722], [6.514, 0.259, 4.502], [3.74, 9.633, 8.902], [4.6, 10.452, 6.69], [6.794, 5.728, 5.212], [3.886, 6.858, 1.01], [4.602, 3.648, 1.332], [8.104, 5.713, 10.518], [0.057, 1.888, 0.498], [1.277, 1.203, 5.745], [8.468, 5.808, 3.072], [4.592, 1.347, 2.725], [1.386, 2.336, 8.254], [1.059, 0.067, 9.645], [9.996, 9.58, 8.184], [8.297, 0.393, 10.362], [1.473, 7.458, 7.003], [2.638, 4.396, 9.545], [9.945, 1.05, 2.868], [2.899, 8.866, 5.168], [9.175, 1.207, 5.227], [8.386, 2.997, 10.351], [10.429, 7.017, 8.843], [6.319, 5.511, 1.923], [6.443, 10.587, 8.756], [6.585, 1.966, 6.906], [5.522, 10.057, 0.617], [2.154, 3.58, 4.938], [0.024, 9.151, 5.103], [5.241, 4.875, 9.869], [8.203, 7.593, 7.918], [10.255, 3.419, 5.925], [4.195, 2.111, 5.322], [4.458, 4.125, 7.109], [4.238, 6.567, 3.82], [3.043, 10.0, 1.139], [5.267, 4.142, 3.794], [7.672, 3.382, 5.048], [2.562, 2.23, 0.267], [9.355, 1.506, 7.817], [7.59, 3.169, 2.194], [1.547, 10.083, 3.373], [1.859, 1.992, 2.92], [5.079, 7.925, 6.121], [8.91, 8.282, 10.608], [7.587, 0.225, 2.304], [6.512, 5.845, 7.776], [3.984, 1.92, 8.543], [2.668, 4.745, 2.602], [5.69, 7.853, 9.64], [1.013, 6.569, 3.933], [8.18, 8.765, 5.598], [9.663, 6.094, 6.423], [10.587, 4.559, 8.984], [10.542, 6.845, 1.666], [3.662, 6.828, 8.275], [9.028, 8.543, 2.984], [0.332, 9.485, 1.278], [5.014, 9.038, 3.27], [1.761, 9.985, 7.097], [1.839, 4.846, 7.004], [0.74, 4.494, 0.926], [1.957, 7.828, 9.977]], "Ta": [[0.569, 0.625, 7.929], [8.482, 7.09, 1.594], [4.343, 5.613, 2.262], [4.051, 3.155, 10.099], [7.164, 4.514, 3.599], [0.919, 3.344, 10.166], [5.678, 10.529, 2.473]]}}, "structure_relaxed_by_dft": {"cubic_cell_side_angstrom": 10.538, "positions_angstrom": {"Al": [[5.141, 6.206, 8.778], [8.75, 2.589, 6.36], [5.487, 0.981, 5.702], [4.336, 8.065, 4.469], [0.81, 5.327, 2.485], [1.616, 10.02, 5.144], [4.686, 0.29, 8.253]], "Hf": [[6.794, 4.111, 0.453], [0.439, 8.348, 3.047], [3.848, 8.581, 10.535], [0.244, 8.769, 9.913], [0.321, 2.306, 4.304], [0.613, 5.205, 5.476], [8.718, 1.578, 1.275], [6.98, 7.333, 6.324], [6.241, 4.071, 6.524], [7.152, 9.006, 9.892], [7.511, 1.667, 8.833], [3.56, 2.92, 3.47], [8.44, 10.269, 4.171], [3.227, 8.449, 7.084], [9.998, 8.155, 6.777], [8.762, 5.665, 8.5], [1.603, 0.562, 1.512], [1.635, 6.045, 8.549], [2.828, 2.967, 6.771]], "O": [[6.9, 8.074, 1.286], [0.002, 4.201, 3.628], [5.928, 2.482, 9.964], [7.981, 3.783, 7.66], [6.511, 0.222, 4.52], [3.669, 9.508, 8.762], [4.422, 10.429, 6.575], [6.741, 5.69, 5.189], [3.786, 6.877, 1.064], [4.552, 3.589, 1.36], [8.058, 5.693, 10.455], [0.062, 1.753, 0.476], [1.399, 1.184, 5.837], [8.426, 5.82, 3.055], [4.577, 1.302, 2.736], [1.344, 2.339, 8.237], [1.17, 0.041, 9.501], [9.82, 9.604, 8.18], [8.18, 0.349, 10.273], [1.376, 7.149, 6.748], [2.549, 4.393, 9.585], [9.828, 1.078, 2.913], [2.895, 8.778, 5.081], [9.212, 1.187, 5.302], [8.366, 2.966, 10.278], [10.348, 7.051, 8.719], [6.269, 5.491, 1.922], [6.394, 10.464, 8.55], [6.527, 1.941, 6.877], [5.53, 9.977, 0.414], [2.145, 3.577, 4.918], [0.013, 9.123, 4.99], [5.167, 4.877, 9.885], [7.993, 7.716, 8.068], [10.227, 3.453, 5.966], [4.254, 2.209, 5.311], [4.442, 4.072, 7.278], [4.17, 6.491, 3.849], [3.189, 9.962, 1.207], [5.247, 4.135, 3.771], [7.644, 3.328, 5.016], [2.52, 2.221, 0.289], [9.309, 1.553, 7.829], [7.564, 3.156, 2.177], [1.577, 10.072, 3.356], [1.839, 2.009, 2.919], [5.095, 7.902, 6.089], [8.942, 8.252, 0.016], [7.484, 0.239, 2.275], [6.515, 5.779, 7.731], [3.911, 1.849, 8.533], [2.616, 4.717, 2.561], [5.571, 7.736, 9.531], [1.013, 6.543, 3.913], [8.191, 8.725, 5.608], [9.407, 6.162, 6.422], [10.487, 4.591, 8.954], [10.516, 6.811, 1.636], [3.602, 6.687, 8.097], [8.974, 8.532, 2.925], [0.433, 9.437, 1.255], [5.112, 8.889, 3.2], [1.505, 9.641, 7.006], [1.843, 4.723, 7.024], [0.584, 4.369, 1.003], [1.994, 7.759, 9.82]], "Ta": [[0.542, 0.639, 7.829], [8.436, 7.106, 1.572], [4.296, 5.588, 2.255], [4.025, 3.155, 10.035], [7.15, 4.51, 3.59], [0.848, 3.29, 10.125], [5.602, 10.393, 2.289]]}}, "run_times": ["melt and quench on the learned potential PET-MAD-S 1.6 (with VASP's single points, to correct its pressure), 6 runs (97 to 99 atoms): 4,404 to 5,990 s each on 4 vCPUs (AMD EPYC).", "r²SCAN+rVV10 relaxation in VASP, 6 runs (97 to 99 atoms): 228 to 1,063 s each on 16 vCPUs (AMD EPYC).", "r²SCAN response to a field in VASP, 4 runs (97 to 99 atoms): 834 to 2,518 s each on 16 vCPUs (AMD EPYC, Intel Xeon).", "r²SCAN+rVV10 force constants in VASP, 4 runs (97 to 99 atoms): 520 to 984 s each on 16 vCPUs (AMD EPYC).", "r²SCAN+rVV10 elastic constants in VASP, 6 runs (97 to 99 atoms): 646 to 1,718 s each on 16 vCPUs (AMD EPYC, Intel Xeon).", "HSE06 levels in VASP, 4 runs (97 to 99 atoms): 175 to 218 s each on 16 vCPUs (AMD EPYC, Intel Xeon).", "r²SCAN optical spectrum in VASP, 4 runs (97 to 99 atoms): 442 to 819 s each on 16 vCPUs (AMD EPYC, Intel Xeon)."]}